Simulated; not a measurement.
{"formula": "CsAgAlF6", "space_group": "Pnma", "property": "band gap", "method": {"name": "HSE06, without phonons or spin–orbit coupling", "program": "dft", "known_error": "We have no test on such magnets, and in our tests on 44 magnetic insulators of 3d metals HSE06 missed the measured gap by 0.7 eV on average."}, "notes": ["Coordinates of k are in the reciprocal axes of the conventional cell.", "The remaining notes are on the crystal's structure and ground state.", "r²SCAN can choose the wrong magnetic order, or give one to a crystal that really has none."], "structure": {"cell": {"a": 7.346, "b": 7.231, "c": 10.349}, "sites": [["Cs", "4c", 0.0271, 0.25, 0.3701], ["Ag", "4c", 0.2062, 0.25, 0.7453], ["Al", "4a", 0, 0, 0], ["F", "4c", 0.0457, 0.25, 0.0034], ["F", "4c", 0.4526, 0.25, 0.8384], ["F", "8d", 0.1237, 0.516, 0.8501], ["F", "8d", 0.2083, 0.5376, 0.0872]], "relaxed_in": "r²SCAN", "starting_structure": "a measured one from the Crystallography Open Database"}, "values": {"band_gap_eV": 2.72, "gap_type": "direct", "valence_top_at": "zone-boundary point k = (0.5, 0, 0)", "conduction_bottom_at": "zone-boundary point k = (0.5, 0, 0)", "least_direct_gap_eV": 2.72, "sizes_of_the_largest_moments_within_atomic_spheres_μB": {"Ag": 0.62}}, "ground_state": {"method": "r²SCAN", "program": "dft", "energy_above_hull_meV_per_atom": 0, "band_gap_eV": 0.86, "magnetic_order": "antiferromagnetic"}, "notes_on_the_results": {"notes": ["The valence bands are as high at Γ, to within 0.01 eV."]}, "run_times": {"this_property": ["HSE06 single point with band energies (36 atoms, 18 k-points, bands at 6 k-points, spin-polarised): 1.7 min on 32 vCPUs (AMD EPYC)."]}}